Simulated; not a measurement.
{"formula": "CeYSeS", "space_group": "R3m", "property": "plasma frequency and Fermi velocity", "method": {"name": "r²SCAN", "program": "The DFT code and BoltzTraP2 26.3.1", "known_error": "In our tests on 28 metals, its plasma frequencies missed the measured ones by 13% in the median and were mostly too high, most of all in the magnets Fe and FeSn, at 1.7 and 2.6 times the measured."}, "notes": ["BoltzTraP2 interpolated the bands from 1524 irreducible k-points. The sums over the Fermi surface are at 300 K, without spin–orbit coupling, averaged over magnetic domains. The plasma frequency is Drude's, unscreened. All electrons are taken to have one mean free path λ, which isn't calculated. Correlations that make electrons heavier are left out.", "These are the figures of the magnetic order that is given, and can change much with that order.", "Where Ce's 4f states lie at the Fermi level, their correlation can make the real velocity and plasma frequency far lower.", "The remaining notes are on the crystal's structure and ground state.", "r²SCAN leaves the 4f electron of trivalent Ce at the Fermi level, which can make an insulator a metal. A partly filled 4f shell has several states in r²SCAN, and a calculation can end in one that is up to 0.1 eV per atom above the lowest.", "r²SCAN can give a metal moments that are too large, or that the real one lacks, and can choose the wrong order."], "caution": "The crystal's structure or ground state is in some doubt; see the notes after the results.", "structure": {"cell": {"a": 4.048, "c": 20.413}, "sites": [["Ce", "3a", 0, 0, 0], ["Y", "3a", 0, 0, 0.4856], ["Se", "3a", 0, 0, 0.238], ["S", "3a", 0, 0, 0.7488]], "relaxed_in": "r²SCAN", "starting_structure": "a calculated one from the Alexandria database"}, "values": {"plasma_frequency_eV": 3.21, "rms_fermi_velocity_1e5_m_per_s": 4.22, "resistivity_times_mean_free_path_1e-16_ohm_m2": 22.5, "lowest_plasma_frequency_eV": 2.45, "highest_plasma_frequency_eV": 3.53, "resistivity_times_mean_free_path_along_best_axis_1e-16_ohm_m2": 19.3, "resistivity_times_mean_free_path_along_worst_axis_1e-16_ohm_m2": 33.6, "spin_polarisation_of_current_percent": -41}, "ground_state": {"method": "r²SCAN", "program": "dft", "energy_above_hull_meV_per_atom": 0, "magnetic_order": "ferromagnetic", "kind_of_order_is_decided_in_this_method": false}, "notes_on_the_results": {"notes": ["The plasma frequency is 3.53 eV in the ab plane and 2.45 along c, with a root mean square of 3.21.", "The resistivity times λ is 19.3 × 10⁻¹⁶ Ω m² in the ab plane and 33.6 along c, with a harmonic mean of 22.5.", "The mean plasma frequency is 1.75 eV for the majority spin and 2.69 eV for the minority spin, which add in squares. In these sums the two spins have 0.31 and 0.22 states per eV and atom, with root-mean-square velocities of 3.00 and 5.52 × 10⁵ m/s. With one relaxation time, the current's spin polarisation is 41%, in favour of the minority spin.", "The remaining notes are on the crystal's structure and ground state.", "The magnetic order is undecided, since the lowest states are too close to rank with confidence.", "A distortion to a lower symmetry strains the crystal by up to 0.4%, which is averaged out in the structure that is given."]}, "run_times": {"this_property": ["r²SCAN single point with band energies, 6 runs (4 atoms, 2,312 k-points, spin-polarised): from 2.5 min to 4.4 min (both of those: bands at 320 k-points) on 16 vCPUs (AMD EPYC), summing to 19 min.", "BoltzTraP2, band interpolation and Boltzmann transport, 3 runs (4 atoms): from 11 s (8 bands, 213 irreducible k-points) to 20 s (9 bands, 1,524 irreducible k-points) on 4 vCPUs (AMD EPYC), summing to 45 s.", "Together these used 5.1 vCPU-hours."]}}